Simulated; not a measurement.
{"formula": "Sc2Rh2O7", "space_group": "Fd-3m", "property": "magnetic moments under pressure", "method": {"name": "r²SCAN, from cells of slightly less and more volume with the shape and atoms relaxed, at 0 K", "program": "dft", "known_error": "In our tests of r²SCAN on three strongly magnetic metals, the net moment's fall with pressure was within 12% of the measured one in two of them, but three times too small in YFe₂, and in 29 crystals whose d ln m/d ln V was 1 or more, another meta-GGA found no magnetic order in half, and typically differed by a factor of two in the rest."}, "notes": ["The remaining notes are on the crystal's structure and ground state.", "Without a U, r²SCAN can turn an insulating oxide or halide with moments into a metal.", "r²SCAN can give a metal moments that are too large, or that the real one lacks, and can choose the wrong order."], "caution": "The crystal's structure or ground state is in some doubt; see the notes after the results.", "structure": {"origin_choice": 2, "cell": {"a": 9.801}, "sites": [["Sc", "16c", 0, 0, 0], ["Rh", "16d", 0.5, 0.5, 0.5], ["O", "8a", 0.125, 0.125, 0.125], ["O", "48f", 0.4065, 0.125, 0.125]], "relaxed_in": "r²SCAN", "starting_structure": "a calculated one from the Alexandria database"}, "values": {"log_moment_slope_with_log_volume": 0.03, "hydrostatic_bulk_modulus_GPa": 222}, "ground_state": {"method": "r²SCAN", "program": "dft", "energy_above_hull_meV_per_atom": 71, "magnetic_order": "ferromagnetic"}, "notes_on_the_results": {"notes": ["With 2% less and more volume (steps of 0.02 in ln V), and the shape and atoms relaxed, in the same magnetic order, the pressure changes by +4.63 and −4.25 GPa, which is a bulk modulus of 222 GPa.", "The integral of the spin density's size, which is 0.19 μB per atom, changes by −0.05% when squeezed and by +0.06% when stretched, so d ln m/d ln V is 0.03. The net moment doesn't change.", "The remaining notes are on the crystal's structure and ground state.", "The Rh ions lie on a symmetry axis and, by a rough count from the net moment, may have their d level partly filled, and no run started from a Jahn–Teller distortion that alternates from ion to ion. So r²SCAN could have missed a gap that needs such a distortion, or an order of the orbitals or charges.", "The ground state leaves out spin–orbit coupling, which is strong on Rh, and can change or remove the moments, and with them the order and any gap."]}, "run_times": {"this_property": ["r²SCAN relaxation in a fixed cell, 3 runs (22 atoms, 7×7×7 k-mesh, spin-polarised): from 15 s (2 steps) to 21 s (3 steps) on 16 vCPUs (AMD EPYC), summing to 52 s."]}}